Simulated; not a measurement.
{"fragment": "H", "formula": "H", "covered_by": "H*, 22 in the cell, or 20.5 a nm²", "face": "RuAl(100)", "about": "Part of a network of reactions for the thermal atomic layer deposition of RuAl on itself. The slab was cut from the crystal at rev-vdW-DF2's lattice (a = 2.993 Å), and is 8.8 Å thick, with its lowest 57% of atoms held and Al outermost. In rev-vdW-DF2 it had the lowest surface energy of 8 endings of 5 low-index faces that aren't polar, each in its smallest cell, at chemical potentials midway between those of the film's equilibria with its two neighbouring solids. In rev-vdW-DF2's tests of this slab with Cl, CO and an adatom, a finer k-mesh than the energies' moved an energy of adsorption by up to 0.02 eV (0.9%), a wider cell (where the site was the same) by 0.02 eV (0.9%), and more held layers by 0.02 eV (1.2%), where the percentages are of those energies' mean size.", "method": "Plane-wave PAW DFT in our DFT code. rev-vdW-DF2 made the structures and vibrations, from starts that learned potentials proposed, and r²SCAN+rVV10, optB88-vdW and RPBE are single points on those structures. optB88-vdW is close kin to rev-vdW-DF2, so their agreement shows little. RPBE has no dispersion, so it binds large fragments too weakly, to the slab and to each other. A star marks what is adsorbed. Energies are electronic, with no zero-point energy unless they say so. PET-MAD ran with D3 dispersion. The slab is Al48Ru36, with its lowest 48 atoms held, in a cell of 1.07 nm² by 25 Å, with a dipole correction. Its k-mesh is 2×2 shifted for structures and 3×3 for energies, which are extrapolated from a Gaussian smearing of 0.2 eV. Each energy had a search for lower electronic states. rev-vdW-DF2's also tested for a magnet, and the other methods have spin only where it found one. In a bond or a structure the slab's atoms are marked (s) and the layer's (l), and z is from the slab's highest atom under the layer alone. Atoms count as bonded within 1.22 times the sum of their covalent radii plus 0.1 Å, and hollows of different stacking aren't told apart. Wavenumbers are with the slab held still, so by the reduced mass the stretch of a bond to one of its atoms is too low, by up to about half where that atom is much the lighter. The layer is held still too, so the stretch of a heavy atom's bond to one of its light atoms can be several times too low. The layer's copies are spectators, and whatever the equation names is added to them. Every structure has that same count, which stay whole on the slab but are arranged anew, and its energy is taken against the layer alone, as its own search arranged it, which needn't be the lowest way. What is added can squeeze the spectators into the rest of a small cell, which can cost more than on a wide face at this coverage. Only a metal atom that is added, bare or in a complex, may bond to spectators, and not if one of its ligands is their like. Any other bond to one counts as another species, and so as another step. Whether such a layer would form, or last at a process's temperature, isn't tested here.", "the_layer_alone_in_rev-vdW-DF2": {"copies_by_their_bonds": {"H to 1 Ru": 12, "H to 1 Al": 10}}, "known_errors": ["Against 9 binding energies of H, O and small molecules on Ru, Rh and Ir, derived from measurements, the mean absolute error was 0.33 eV (29% of the mean size) in rev-vdW-DF2, 0.49 (43%) in r²SCAN+rVV10, 0.33 (29%) in optB88-vdW and 0.29 (25%) in RPBE. In rev-vdW-DF2, all of them were too strong. RPBE's error is mostly that of NH₃ and two alkanes, which it binds too weakly or not at all. In rev-vdW-DF2, 7 differences between them of over 0.2 eV (0.61 on average) were 25% off, and 100% had the right sign. So rev-vdW-DF2 missed our pass mark (0.2 eV and 25%, with differences under 50% off and 85% right in sign). Trends between faces are barely tested. No measured case had a halogen, a precursor or a large ligand, or was on Mo or a compound.", "That check is of clean faces. Among spectators only two values were checked, water's binding among O on Ru and CO's barrier to burning among O on Rh (with 0.44 of a layer, against the measured 0.5), and the mean absolute error was 0.18 eV (20% of the mean size) in rev-vdW-DF2, 0.33 (37%) in r²SCAN+rVV10, 0.18 (21%) in optB88-vdW and 0.27 (30%) in RPBE. These are too few for a pass.", "A lower arrangement may exist. A fragment that is no step's reactant has seldom had such a start.", "Of 161 random states and tops on covered faces, a search twice as long from another seed found one lower by over 0.1 eV for 29 (18%), by 1.12 eV at most, and only a higher one for 25. It found one for 1 of the 2 that had none.", "In 14 random cases with no spin in the narrower cells, VASP's r²SCAN+rVV10 gave the saddles' heights over their two ends within 0.008 eV of this program's on average (1.0% of their mean size), and 0.04 eV at worst."], "search": "The learned potential PET-MAD relaxed 68 starts, and then 32 changes to the lowest. One more had DFT's state on the clean face, held while the spectators settled. Some were set aside, as it bonded to a spectator (8 starts). Another learned potential relaxed the lowest again. DFT relaxed 3 of the proposed structures.", "reaction": "0.5 H2(g) → H*", "its_energy_eV": {"covered": {"rev-vdW-DF2": -0.09, "r²SCAN+rVV10": 0.03, "optB88-vdW": -0.14, "RPBE": 0.03, "range": "0.17 eV, of values near zero (0.17 eV without RPBE)", "signs": "too near zero to tell"}, "clean": {"rev-vdW-DF2": -0.19, "r²SCAN+rVV10": -0.1, "optB88-vdW": -0.25, "RPBE": -0.16}}, "rise_from_the_clean_face_eV": {"rev-vdW-DF2": 0.11, "r²SCAN+rVV10": 0.13, "optB88-vdW": 0.11, "RPBE": 0.2, "range": "0.09 eV, 65% of their mean size (0.02 eV without RPBE)", "signs": "agree"}, "in_rev-vdW-DF2": {"bonded": "H to 1 Al", "bonded_on_the_clean_face": "H to 1 Al", "bonds_to_the_slab_Å": {"H1–Al(s)": [1.58]}, "bader_charge_e": -0.66, "work_function_eV": {"the_layer_alone": 6.27, "with_it": 6.57}, "wavenumbers_cm-1": "550 554 1862", "to_the_nearest_spectators_Å": ["H1–H(l) 2.51", "H1–H(l) 2.51", "H1–H(l) 2.53"], "structure_Å": "H1 0.00 0.00 1.57; Al(s) -0.01 0.01 -0.01; H(l) 0.41 -2.07 0.20; H(l) 2.07 0.42 0.20; H(l) -0.42 2.08 0.20"}, "run_times": ["a search for a fragment's layers with the learned potential PET-MAD (109 atoms): 948 s on 16 vCPUs (AMD EPYC).", "anneals by molecular dynamics, and relaxations with a learned potential, and not DFT (106 atoms): 127 s on one shared H100.", "relaxations with a learned potential, and not DFT, 2 runs (106 to 107 atoms): 1 s each on one shared H100.", "rev-vdW-DF2 relaxation of a slab in our DFT code, 8 runs (106 to 107 atoms): 36 to 95 s each on 16 vCPUs (AMD EPYC, Intel Xeon).", "rev-vdW-DF2 single point on a slab in our DFT code, with a search for lower electronic states, 4 runs (106 to 107 atoms): 24 to 288 s each on 16 vCPUs (AMD EPYC, Intel Xeon).", "a search for a fragment's poses with the learned potential PET-MAD (85 atoms): 38 s on 16 vCPUs (AMD EPYC).", "a search for a fragment's poses among spectators with the learned potential PET-MAD (107 atoms): 171 s on 16 vCPUs (Intel Xeon).", "a search for spectators' places around a held fragment with the learned potential PET-MAD (107 atoms): 54 s on 16 vCPUs (AMD EPYC).", "r²SCAN+rVV10 single point on a slab in our DFT code, with a search for lower electronic states, 2 runs (106 to 107 atoms): 97 to 204 s each on 16 vCPUs (AMD EPYC, Intel Xeon).", "optB88-vdW single point on a slab in our DFT code, with a search for lower electronic states, 2 runs (106 to 107 atoms): 33 to 42 s each on 16 vCPUs (AMD EPYC).", "RPBE single point on a slab in our DFT code, with a search for lower electronic states, 2 runs (106 to 107 atoms): 36 to 65 s each on 16 vCPUs (AMD EPYC, Intel Xeon).", "rev-vdW-DF2 force constants of an adsorbate by finite differences in our DFT code (107 atoms): 85 s on 16 vCPUs (Intel Xeon)."]}